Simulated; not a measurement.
{"material": "amorphous SiZrO₄ on monolayer MoTe₂", "family": "amorphous insulators on monolayer channels", "design": {"channel": "MoTe2", "host": "Zr", "guest": "Si", "share": 0.5, "nitrogen": 0}, "what": "one periodic stack of amorphous SiZrO₄ and monolayer MoTe₂, with two interfaces", "formula": "Mo12Zr24H8O100Si24Te24", "method": "A stack is periodic, with one perfect trigonal prismatic sheet of 12 formula units between the two faces of a film of the insulator. The film was melted and quenched alone by the learned potential PET-MAD, with every mass set to 25 u, and four hydrogens on each face, which extra anions balance (two H₂O in an oxide). Restraints kept it within 21 Å, the anions apart, and each hydrogen on an anion near its face. That potential, with D3's dispersion, laid the sheet on the film and set the stack's height. Then r²SCAN+rVV10 relaxed its atoms for up to about eight steps at Γ, and r²SCAN at one other k-point lined up the sheet and the film's middle by the potentials at their atoms. The insulator's edges are medians over 6 cells of the glass alone, which PET-MAD quenched and r²SCAN relaxed. They are from PBE0 with 1/ε∞ of exact exchange, in one snapshot of PET-MAD's zero-point and 300 K vibrations. The sheet is cut from the 2H crystal, as r²SCAN+rVV10 relaxes that. Its edges are the free sheet's in HSE06, each moved as spin–orbit coupling moves r²SCAN's. The code is our DFT code, but for the crystal, the spin–orbit shifts and the glass's ε∞, which are VASP's.", "check_against_measurements": {"summary": "This method failed its check, against 20 barriers for holes by photoemission on MoS₂ and WS₂ of one or more layers. A change of insulator was 1.31 eV off (root mean square), where 0.5 was allowed and predicting no change gives 1.28. The values were 1.0 eV off, and the worst, one each of TiO₂ and ZnO, 2.5 eV. Three changes of channel on silica were 0.95 eV off, against 0.57. Six conduction edges by internal photoemission were from 0.4 eV too low to 1.4 eV too high. These figures are from before hydrogen was tethered to the anions in the melt. The channel's gap, which the barrier for electrons subtracts, is unchecked, as are the density, the permittivity and the bonds.", "properties": {}}, "caveats": ["The barriers rest on the dipoles of the film's faces, which the potential and the assumed amount of hydrogen set, and the standard errors leave that out. The potential feels no long-range field, and nothing keeps a film unpolarised. So a stack's barriers are for the film's middle, between faces whose own can differ by 2 eV. An insulator that is grown on a sheet may meet it quite differently, and its screening of the sheet's gap isn't included.", "A stack has a gap if r²SCAN gives it over 0.3 eV at its one k-point. The others are averaged in, and the mean is unsound if they are the majority.", "By our own rule, a cell is partly crystallised if its cations' strongest Bragg peak is over half a perfect crystal's. Glassy ones have 0.15 to 0.4 of it, and some lie between.", "The hybrid's gaps of these glasses can miss those of real films by about 2 eV either way. Silica's is 9.9 eV against a measured 8.9 (Afanas'ev and Stesmans, 2000).", "The quick quench leaves defects in some films, such as molecules of water, or silicon with under four anions."], "against_photoemission": "This very pair wasn't compared. In the check's SiO₂ on multilayer MoTe₂, the insulator's conduction edge over the channel's valence edge is 0.28 eV below one group's measured value. This design may miss by another amount.", "this_stack": {"electron_barrier_ev": 1.639, "hole_barrier_ev": 4.296, "r2scan_gap_at_one_k_point_ev": 1.521}, "mean_of_all_stacks": {"electron_barrier_ev": 1.732, "hole_barrier_ev": 4.203, "percent_with_a_gap": 100.0}, "partly_crystallised": false, "strongest_bragg_peak_of_the_cations": 0.225, "closest_pair_across_without_hydrogen": {"atoms": "Te–O", "angstrom": 3.23}, "hydrogens_on_no_anion": 0, "oxygens_with_two_or_more_hydrogens": 1, "silicons_with_under_four_anions": 0, "quench_ps": 13.8, "structure_from_learned_potential": {"lattice_angstrom": [[12.271, 0.0, 0.0], [-6.135, 10.627, 0.0], [0.0, 0.0, 26.972]], "sites_fractional": [["Mo", 0.1663, 0.6773, 0.0626], ["Te", 0.8329, 0.3433, 0.996], ["Te", 0.8332, 0.3458, 0.1302], ["Mo", 0.3335, 0.0111, 0.0629], ["Te", 0.9996, 0.6775, 0.9959], ["Te", 0.999, 0.6762, 0.1292], ["Mo", 0.1655, 0.1774, 0.0634], ["Te", 0.8336, 0.8449, 0.9961], ["Te", 0.8322, 0.8424, 0.1297], ["Mo", 0.3336, 0.5118, 0.0635], ["Te", 0.9976, 0.1768, 0.9971], ["Te", 0.9996, 0.1781, 0.13], ["Mo", 0.4998, 0.8442, 0.0632], ["Te", 0.1664, 0.5098, 0.9964], ["Te", 0.1658, 0.5112, 0.1298], ["Mo", 0.5012, 0.3439, 0.0628], ["Te", 0.1647, 0.01, 0.9972], ["Te", 0.1662, 0.0104, 0.1293], ["Mo", 0.6664, 0.6779, 0.0622], ["Te", 0.3352, 0.3453, 0.9978], ["Te", 0.3341, 0.3442, 0.1295], ["Mo", 0.8329, 0.0103, 0.0639], ["Te", 0.499, 0.6777, 0.996], ["Te", 0.5007, 0.6777, 0.1295], ["Mo", 0.6675, 0.1787, 0.0637], ["Te", 0.3337, 0.8448, 0.9959], ["Te", 0.3323, 0.8438, 0.1292], ["Mo", 0.8329, 0.5104, 0.0625], ["Te", 0.5015, 0.1773, 0.9963], ["Te", 0.4997, 0.1774, 0.1297], ["Mo", 0.9985, 0.8432, 0.0632], ["Te", 0.6666, 0.5105, 0.9956], ["Te", 0.6661, 0.5112, 0.1282], ["Mo", 0.9989, 0.3445, 0.0634], ["Te", 0.6671, 0.0112, 0.9975], ["Te", 0.6662, 0.011, 0.13], ["O", 0.2421, 0.8027, 0.6995], ["O", 0.9805, 0.7656, 0.6279], ["Zr", 0.2578, 0.4251, 0.6756], ["Zr", 0.1875, 0.3719, 0.4983], ["O", 0.5841, 0.8677, 0.4005], ["O", 0.8229, 0.6114, 0.4442], ["O", 0.1129, 0.1772, 0.8011], ["O", 0.8176, 0.5205, 0.7381], ["Si", 0.2356, 0.0945, 0.3855], ["O", 0.2051, 0.9242, 0.509], ["Si", 0.9708, 0.2929, 0.7371], ["Zr", 0.2014, 0.1037, 0.8546], ["O", 0.8586, 0.6685, 0.8581], ["O", 0.4954, 0.2762, 0.6659], ["Zr", 0.7465, 0.4271, 0.2923], ["O", 0.2395, 0.1317, 0.7172], ["Zr", 0.9233, 0.7182, 0.7051], ["O", 0.9198, 0.3711, 0.7089], ["O", 0.7384, 0.3699, 0.6623], ["O", 0.376, 0.5134, 0.4157], ["O", 0.3421, 0.5617, 0.6249], ["O", 0.0818, 0.3139, 0.4392], ["Zr", 0.9704, 0.8451, 0.8159], ["Si", 0.7858, 0.6306, 0.3871], ["O", 0.858, 0.3935, 0.5112], ["Si", 0.6685, 0.7767, 0.685], ["O", 0.1516, 0.9508, 0.4109], ["Zr", 0.0627, 0.2719, 0.8518], ["Zr", 0.0567, 0.0877, 0.7344], ["O", 0.3743, 0.408, 0.7235], ["O", 0.0356, 0.9548, 0.8746], ["O", 0.4522, 0.9425, 0.3458], ["O", 0.8701, 0.456, 0.8282], ["O", 0.1674, 0.4802, 0.3702], ["O", 0.6232, 0.9866, 0.585], ["O", 0.1132, 0.1081, 0.3741], ["Zr", 0.3784, 0.5235, 0.7877], ["Si", 0.5353, 0.8995, 0.5408], ["Zr", 0.3417, 0.0401, 0.5572], ["O", 0.4189, 0.0861, 0.7406], ["O", 0.8393, 0.845, 0.5653], ["O", 0.618, 0.4016, 0.5879], ["Zr", 0.4972, 0.3755, 0.5342], ["O", 0.6284, 0.5651, 0.5177], ["O", 0.6623, 0.7481, 0.4632], ["O", 0.415, 0.8031, 0.6454], ["O", 0.6202, 0.9778, 0.8781], ["Si", 0.8092, 0.0558, 0.6884], ["O", 0.0351, 0.4141, 0.8792], ["O", 0.9735, 0.456, 0.4186], ["Si", 0.2896, 0.5747, 0.402], ["O", 0.8657, 0.1392, 0.7406], ["O", 0.9291, 0.0469, 0.6671], ["O", 0.3308, 0.102, 0.3442], ["O", 0.3717, 0.85, 0.4378], ["O", 0.4664, 0.7499, 0.5572], ["O", 0.8704, 0.7793, 0.374], ["O", 0.3189, 0.182, 0.4326], ["O", 0.0045, 0.3542, 0.7918], ["Si", 0.8591, 0.4555, 0.6946], ["O", 0.0601, 0.3729, 0.541], ["Si", 0.9241, 0.356, 0.5544], ["O", 0.3966, 0.6916, 0.8021], ["O", 0.8209, 0.9743, 0.4327], ["O", 0.581, 0.7296, 0.6368], ["O", 0.8627, 0.1409, 0.2786], ["O", 0.2526, 0.5978, 0.4595], ["O", 0.7561, 0.1295, 0.6573], ["O", 0.5065, 0.1286, 0.832], ["Zr", 0.9559, 0.9125, 0.6215], ["Si", 0.836, 0.2331, 0.3166], ["O", 0.381, 0.4385, 0.5124], ["O", 0.5974, 0.0218, 0.7758], ["O", 0.3643, 0.7002, 0.3693], ["O", 0.696, 0.8234, 0.8175], ["Si", 0.4719, 0.0291, 0.7844], ["O", 0.6955, 0.1594, 0.3372], ["Si", 0.702, 0.1308, 0.6026], ["O", 0.8743, 0.9664, 0.3267], ["O", 0.3404, 0.8924, 0.7888], ["O", 0.0867, 0.2887, 0.711], ["O", 0.9243, 0.9459, 0.7727], ["O", 0.0549, 0.9254, 0.6961], ["O", 0.792, 0.6923, 0.7751], ["O", 0.2, 0.7353, 0.6016], ["Zr", 0.2192, 0.9489, 0.7323], ["Si", 0.1053, 0.8719, 0.4619], ["O", 0.8839, 0.1305, 0.8473], ["O", 0.9655, 0.5888, 0.6714], ["Zr", 0.4197, 0.2642, 0.7299], ["O", 0.9439, 0.2696, 0.3582], ["O", 0.6166, 0.3769, 0.863], ["O", 0.1711, 0.2295, 0.9008], ["O", 0.1633, 0.9842, 0.7965], ["O", 0.5795, 0.2839, 0.2981], ["O", 0.6225, 0.9289, 0.4931], ["O", 0.3182, 0.0825, 0.8992], ["O", 0.5326, 0.378, 0.4574], ["Si", 0.2971, 0.8284, 0.6423], ["O", 0.3774, 0.2433, 0.8149], ["Zr", 0.7436, 0.5041, 0.811], ["Zr", 0.5139, 0.1288, 0.3423], ["O", 0.0897, 0.6122, 0.5237], ["O", 0.3484, 0.2123, 0.5754], ["Si", 0.6123, 0.3087, 0.6303], ["Si", 0.0363, 0.377, 0.3966], ["Si", 0.006, 0.4674, 0.8296], ["Si", 0.5194, 0.2689, 0.8265], ["Zr", 0.5357, 0.5536, 0.448], ["Si", 0.4434, 0.8462, 0.3872], ["O", 0.7666, 0.5334, 0.2334], ["O", 0.9469, 0.4455, 0.6019], ["Zr", 0.7217, 0.9986, 0.8194], ["Zr", 0.8019, 0.7208, 0.5117], ["O", 0.3304, 0.9705, 0.6266], ["O", 0.115, 0.6004, 0.8084], ["O", 0.5948, 0.6904, 0.7327], ["O", 0.8222, 0.21, 0.5682], ["Zr", 0.9539, 0.9547, 0.3987], ["Zr", 0.0113, 0.6292, 0.5912], ["O", 0.6367, 0.5844, 0.3876], ["Si", 0.447, 0.7063, 0.6159], ["O", 0.6005, 0.1805, 0.605], ["Zr", 0.9429, 0.5488, 0.4712], ["O", 0.5653, 0.5646, 0.8107], ["O", 0.7979, 0.7752, 0.6748], ["Zr", 0.2546, 0.7507, 0.4919], ["O", 0.1586, 0.2152, 0.5307], ["O", 0.1009, 0.7399, 0.4508], ["Zr", 0.2655, 0.7024, 0.7674], ["O", 0.8579, 0.3552, 0.285], ["O", 0.25, 0.42, 0.8317], ["Si", 0.2048, 0.1913, 0.5832], ["O", 0.9721, 0.8682, 0.4703], ["O", 0.2641, 0.5512, 0.7293], ["Si", 0.6745, 0.8832, 0.4465], ["Si", 0.4629, 0.2255, 0.4484], ["O", 0.4635, 0.1836, 0.5066], ["O", 0.8088, 0.5442, 0.3486], ["O", 0.4132, 0.9201, 0.5342], ["Si", 0.6631, 0.6996, 0.7864], ["O", 0.8995, 0.6436, 0.5373], ["O", 0.6993, 0.9168, 0.7019], ["O", 0.2131, 0.2849, 0.6268], ["O", 0.0451, 0.7713, 0.7614], ["O", 0.5885, 0.3372, 0.7728], ["O", 0.1258, 0.0409, 0.5946], ["O", 0.5363, 0.1843, 0.4121], ["H", 0.7759, 0.6156, 0.2327], ["H", 0.7915, 0.8948, 0.3225], ["H", 0.8036, 0.1056, 0.2519], ["H", 0.8768, 0.0397, 0.309], ["H", 0.8872, 0.656, 0.8898], ["H", 0.5937, 0.0378, 0.8851], ["H", 0.3875, 0.0725, 0.8883], ["H", 0.2488, 0.3071, 0.9071]]}, "structure_after_r2scan": {"lattice_angstrom": [[12.271, 0.0, 0.0], [-6.135, 10.627, 0.0], [0.0, 0.0, 26.972]], "sites_fractional": [["Mo", 0.164, 0.7297, 0.0632], ["Te", 0.8313, 0.3949, 0.9957], ["Te", 0.8323, 0.3963, 0.1305], ["Mo", 0.3338, 0.062, 0.0641], ["Te", 0.9976, 0.7281, 0.9958], ["Te", 0.9969, 0.7271, 0.1304], ["Mo", 0.1633, 0.2287, 0.0638], ["Te", 0.8315, 0.8955, 0.9953], ["Te", 0.8297, 0.8942, 0.13], ["Mo", 0.3326, 0.5636, 0.0631], ["Te", 0.9977, 0.2285, 0.9965], ["Te", 0.9971, 0.2284, 0.1304], ["Mo", 0.4956, 0.8928, 0.0634], ["Te", 0.1643, 0.5625, 0.9967], ["Te", 0.1643, 0.5621, 0.1294], ["Mo", 0.4967, 0.3926, 0.0632], ["Te", 0.164, 0.0594, 0.9989], ["Te", 0.1633, 0.0602, 0.1298], ["Mo", 0.6633, 0.7313, 0.0621], ["Te", 0.3316, 0.3956, 0.9977], ["Te", 0.3312, 0.3956, 0.1299], ["Mo", 0.8331, 0.0615, 0.0631], ["Te", 0.4967, 0.7294, 0.9952], ["Te", 0.4977, 0.7284, 0.1302], ["Mo", 0.6652, 0.2318, 0.0638], ["Te", 0.3313, 0.8957, 0.9964], ["Te", 0.3307, 0.894, 0.1306], ["Mo", 0.8332, 0.5615, 0.0629], ["Te", 0.4982, 0.2278, 0.9965], ["Te", 0.4986, 0.2294, 0.1312], ["Mo", 0.9944, 0.8916, 0.0634], ["Te", 0.6643, 0.5615, 0.9966], ["Te", 0.664, 0.5635, 0.1273], ["Mo", 0.9965, 0.3942, 0.0631], ["Te", 0.6644, 0.0632, 0.9984], ["Te", 0.6648, 0.062, 0.1293], ["O", 0.235, 0.7861, 0.6972], ["O", 0.9858, 0.7562, 0.627], ["Zr", 0.2557, 0.413, 0.676], ["Zr", 0.1896, 0.3647, 0.4994], ["O", 0.5796, 0.8529, 0.4022], ["O", 0.8217, 0.6027, 0.4449], ["O", 0.1101, 0.166, 0.803], ["O", 0.823, 0.5093, 0.7389], ["Si", 0.237, 0.083, 0.3867], ["O", 0.2047, 0.9116, 0.5094], ["Si", 0.9724, 0.2804, 0.7381], ["Zr", 0.2026, 0.0921, 0.8545], ["O", 0.8579, 0.6571, 0.8569], ["O", 0.4977, 0.2696, 0.6643], ["Zr", 0.7493, 0.4172, 0.2925], ["O", 0.2427, 0.1215, 0.7138], ["Zr", 0.9255, 0.7072, 0.7045], ["O", 0.9306, 0.3651, 0.7084], ["O", 0.7378, 0.3521, 0.6654], ["O", 0.3754, 0.5036, 0.4172], ["O", 0.3415, 0.5492, 0.6241], ["O", 0.0804, 0.3048, 0.4413], ["Zr", 0.9684, 0.8327, 0.8149], ["Si", 0.7836, 0.6188, 0.3875], ["O", 0.8586, 0.3797, 0.5081], ["Si", 0.671, 0.7655, 0.6822], ["O", 0.1564, 0.9373, 0.4103], ["Zr", 0.0604, 0.2594, 0.8553], ["Zr", 0.0628, 0.0763, 0.7372], ["O", 0.3735, 0.3975, 0.7231], ["O", 0.0387, 0.9393, 0.8731], ["O", 0.4475, 0.9322, 0.3499], ["O", 0.867, 0.4401, 0.829], ["O", 0.1672, 0.466, 0.3709], ["O", 0.6239, 0.9726, 0.5863], ["O", 0.1142, 0.0973, 0.3771], ["Zr", 0.3747, 0.511, 0.7877], ["Si", 0.5337, 0.891, 0.5414], ["Zr", 0.3356, 0.0307, 0.559], ["O", 0.4211, 0.0754, 0.7378], ["O", 0.8472, 0.8377, 0.5654], ["O", 0.628, 0.3913, 0.5874], ["Zr", 0.502, 0.3673, 0.5356], ["O", 0.6309, 0.5557, 0.5187], ["O", 0.662, 0.7386, 0.4651], ["O", 0.4132, 0.7898, 0.6455], ["O", 0.6159, 0.9605, 0.8758], ["Si", 0.815, 0.0458, 0.6875], ["O", 0.0351, 0.403, 0.88], ["O", 0.9748, 0.4478, 0.4171], ["Si", 0.2868, 0.5627, 0.4038], ["O", 0.8648, 0.1277, 0.7403], ["O", 0.936, 0.0373, 0.6675], ["O", 0.3329, 0.0948, 0.3449], ["O", 0.3708, 0.8357, 0.4421], ["O", 0.4612, 0.7392, 0.5563], ["O", 0.8681, 0.7676, 0.3744], ["O", 0.3192, 0.1686, 0.4344], ["O", 0.0, 0.3381, 0.7932], ["Si", 0.8616, 0.4429, 0.6952], ["O", 0.0604, 0.3615, 0.5426], ["Si", 0.9216, 0.3424, 0.5527], ["O", 0.3924, 0.6796, 0.8008], ["O", 0.8191, 0.9628, 0.4327], ["O", 0.5814, 0.718, 0.6342], ["O", 0.8679, 0.131, 0.2799], ["O", 0.2488, 0.5833, 0.4615], ["O", 0.7663, 0.1223, 0.6556], ["O", 0.5095, 0.1191, 0.8284], ["Zr", 0.9641, 0.9052, 0.6216], ["Si", 0.8361, 0.2199, 0.3173], ["O", 0.3838, 0.4298, 0.5135], ["O", 0.595, 0.0049, 0.7733], ["O", 0.3579, 0.6892, 0.3714], ["O", 0.6944, 0.81, 0.8151], ["Si", 0.4728, 0.0177, 0.7823], ["O", 0.6948, 0.1452, 0.3373], ["Si", 0.7041, 0.1184, 0.6023], ["O", 0.8862, 0.9571, 0.3245], ["O", 0.3368, 0.8828, 0.7861], ["O", 0.0892, 0.2748, 0.7135], ["O", 0.9211, 0.9335, 0.7718], ["O", 0.0559, 0.912, 0.6951], ["O", 0.7902, 0.6787, 0.7731], ["O", 0.2035, 0.7262, 0.5977], ["Zr", 0.2226, 0.9391, 0.7305], ["Si", 0.1069, 0.8603, 0.4615], ["O", 0.8813, 0.1174, 0.8481], ["O", 0.9634, 0.5758, 0.6699], ["Zr", 0.4209, 0.2544, 0.7285], ["O", 0.9403, 0.2545, 0.3606], ["O", 0.6145, 0.3658, 0.8612], ["O", 0.1699, 0.2129, 0.9007], ["O", 0.1561, 0.9813, 0.791], ["O", 0.5817, 0.2753, 0.2998], ["O", 0.6224, 0.9204, 0.494], ["O", 0.3216, 0.0676, 0.8939], ["O", 0.5324, 0.3672, 0.4588], ["Si", 0.2956, 0.8156, 0.6411], ["O", 0.3766, 0.2311, 0.8122], ["Zr", 0.7446, 0.4922, 0.8112], ["Zr", 0.5156, 0.12, 0.3434], ["O", 0.0857, 0.5954, 0.5237], ["O", 0.3533, 0.2087, 0.5768], ["Si", 0.6165, 0.2973, 0.6305], ["Si", 0.0352, 0.3647, 0.3973], ["Si", 0.0037, 0.4532, 0.8301], ["Si", 0.5185, 0.2568, 0.8247], ["Zr", 0.5352, 0.5435, 0.4495], ["Si", 0.4396, 0.8342, 0.3903], ["O", 0.7706, 0.5256, 0.2361], ["O", 0.9376, 0.4316, 0.5997], ["Zr", 0.7212, 0.9859, 0.8189], ["Zr", 0.804, 0.7117, 0.5119], ["O", 0.3288, 0.9592, 0.6279], ["O", 0.1114, 0.5855, 0.8078], ["O", 0.5959, 0.6789, 0.7296], ["O", 0.8195, 0.1955, 0.5653], ["Zr", 0.9524, 0.9432, 0.3989], ["Zr", 0.0099, 0.617, 0.5905], ["O", 0.6347, 0.5738, 0.3889], ["Si", 0.4456, 0.6941, 0.6151], ["O", 0.6027, 0.1677, 0.6061], ["Zr", 0.9414, 0.5372, 0.4698], ["O", 0.5616, 0.5533, 0.8087], ["O", 0.8002, 0.7633, 0.6723], ["Zr", 0.2527, 0.7376, 0.4962], ["O", 0.1604, 0.2059, 0.531], ["O", 0.1009, 0.7269, 0.4521], ["Zr", 0.2606, 0.689, 0.7666], ["O", 0.86, 0.3433, 0.2863], ["O", 0.2447, 0.4074, 0.8304], ["Si", 0.208, 0.1829, 0.5833], ["O", 0.9741, 0.8581, 0.4697], ["O", 0.2589, 0.539, 0.7281], ["Si", 0.673, 0.8724, 0.4475], ["Si", 0.4637, 0.2142, 0.4501], ["O", 0.4625, 0.1728, 0.5083], ["O", 0.8073, 0.5297, 0.3512], ["O", 0.4136, 0.9145, 0.5366], ["Si", 0.6614, 0.6867, 0.7839], ["O", 0.8995, 0.632, 0.5371], ["O", 0.7023, 0.9061, 0.6983], ["O", 0.2082, 0.2705, 0.6275], ["O", 0.0463, 0.7601, 0.7612], ["O", 0.5885, 0.3271, 0.7712], ["O", 0.138, 0.0301, 0.5925], ["O", 0.5394, 0.1758, 0.4135], ["H", 0.7258, 0.5592, 0.2184], ["H", 0.8149, 0.8793, 0.3137], ["H", 0.8385, 0.1222, 0.2464], ["H", 0.8854, 0.0282, 0.3061], ["H", 0.8829, 0.6501, 0.8902], ["H", 0.6339, 0.0166, 0.9036], ["H", 0.3928, 0.0555, 0.891], ["H", 0.2392, 0.2809, 0.919]]}, "definitions": "The barrier for holes is the channel's valence edge less the insulator's, and that for electrons is the insulator's conduction edge less the channel's. By our own rule, the glass's valence edge passes over one filled level for every 20 anions, which in oxides usually puts it 0.2 to 0.7 eV under the highest, and with nitrogen can put it further. Its conduction edge passes over up to as many empty levels that are spread over fewer than ten atoms.", "run_times": ["r²SCAN and HSE06 on the channel in our DFT code, 2 runs (3 to 12 atoms): 17 to 235 s each on 16 vCPUs (AMD EPYC, Intel Xeon).", "melt, quench and vibrations of the glass with PET-MAD, 6 runs (108 atoms): 3,154 to 3,234 s each on 4 vCPUs (AMD EPYC).", "r²SCAN relaxation of the glass in our DFT code, 6 runs (108 atoms): 109 to 678 s each on 16 vCPUs (AMD EPYC, Intel Xeon).", "levels of the glass in our DFT code, once with HSE06 and twice with dielectric-dependent PBE0, 6 runs (108 atoms): 219 to 726 s each on 16 vCPUs (AMD EPYC, Intel Xeon).", "melt and quench of the film with PET-MAD, 16 runs (156 atoms): 1,976 to 2,989 s each on 4 vCPUs (AMD EPYC).", "relaxation of the sheet on the film with PET-MAD and D3, 16 runs (192 atoms): 530 to 849 s each on 4 vCPUs (AMD EPYC).", "r²SCAN+rVV10 relaxation of the stack in our DFT code, 16 runs (192 atoms): 101 to 195 s each on 16 vCPUs (AMD EPYC, Intel Xeon)."]}